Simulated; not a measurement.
{"formula": "Sr4Sn4O11", "space_group": "P1", "property": "orbital make-up of the electronic states", "method": {"name": "r²SCAN, with Löwdin's projections of the states", "program": "our DFT code", "known_error": "In our tests on 61 crystals, our DFT code and VASP agreed within 0.05 eV on a centre and 1 point on a share nine times in ten, but another choice of orbitals often changes a share by 10 to 60% of itself, and typically moves a centre by 0.1 eV, or by 0.3 for an early metal's d and 0.7 for a metal's p."}, "notes": ["Our DFT code projects the states on free atoms' orbitals, made orthogonal by Löwdin's method, and our own script averages over energy, so counts and shares are approximate.", "A shell's centre is the mean energy of the middle 80% of its filled states, over all its element's atoms, and its marks are the means around their 10% and 90% points. Its count includes its share of the bonds, so a formally empty shell has one too.", "What a shell has below the lowest energy that is counted, as in the 2s bands of N, O and F, is left out, so its count can be short.", "Energies are from the valence-band top, and states are counted down to −12 eV, or −17 for Sn 5s. A shell may have gaps between its marks, so its centre is a mean and needn't be a level. Weight in a distant band can pull a mark far out, and the centre too.", "The shares of the highest filled and the lowest empty state are means over any states that are degenerate with them. Those within 0.3 eV can differ, since a flatter band nearby can outweigh that state.", "The rest of the states lies in shells that aren't named, such as most elements' outer s, or in no orbital, as between the atoms. Most metals' empty p shells aren't projected on, so their neighbours' counts and shares take in part of that weight.", "The empty d shell of Sr is projected on for the shares, and not for the counts.", "The d shell of Sr is wide enough to take in part of the neighbours' states, so its weight in the filled states can be too high.", "These states are calculated without spin–orbit coupling, which would split Sn 5p.", "The remaining notes are on the crystal's structure and ground state.", "The gap of an oxide of Zn, Cd, In or tetravalent Sn in r²SCAN is often half the real one."], "values": {"filled_shells": {"Sn 5s": {"electrons_per_atom": 0.8, "centre_eV": -7.29, "lower_mark_eV": -9.4, "upper_mark_eV": -1.4}, "Sn 5p": {"electrons_per_atom": 1.1, "centre_eV": -5.05, "lower_mark_eV": -7.1, "upper_mark_eV": -1.8}, "O 2p": {"electrons_per_atom": 5.2, "centre_eV": -3.66, "lower_mark_eV": -6.5, "upper_mark_eV": -2.4}}, "shares_within_0.3_eV_of_the_valence_band_top_percent": {"O 2p": 44, "Sn 5s": 21, "Sn 5p": 20, "Sr 4d": 8, "the rest": 6}, "shares_within_0.3_eV_of_the_conduction_band_bottom_percent": {"Sn 5s": 33, "O 2p": 27, "Sn 5p": 18, "Sr 4d": 7, "the rest": 15}, "shares_of_the_highest_filled_state_percent": {"O 2p": 45, "Sn 5s": 25, "Sn 5p": 19, "Sr 4d": 6, "the rest": 5}, "shares_of_the_lowest_empty_state_percent": {"Sn 5s": 35, "O 2p": 27, "Sn 5p": 15, "Sr 4d": 6, "the rest": 17}}, "structure": {"cell": {"a": 5.747, "b": 5.7, "c": 8.214, "alpha": 89.32, "beta": 90.28, "gamma": 88.17}, "sites": [["Sr", "1a", 0, 0, 0], ["Sr", "1a", 0.005, 0.0402, 0.4917], ["Sr", "1a", 0.5056, 0.5621, 0.4919], ["Sr", "1a", 0.5125, 0.5194, 0.0011], ["Sn", "1a", 0.0113, 0.5227, 0.246], ["Sn", "1a", -0.0056, 0.5351, 0.747], ["Sn", "1a", 0.491, 0.0545, 0.7406], ["Sn", "1a", 0.5094, 0.0286, 0.2449], ["O", "1a", 0.0768, 0.531, -0.0051], ["O", "1a", 0.2262, 0.8054, 0.2761], ["O", "1a", 0.2371, 0.7741, 0.7084], ["O", "1a", 0.2952, 0.3114, 0.2906], ["O", "1a", 0.4427, 0.0465, 0.0028], ["O", "1a", 0.5812, -0.0035, 0.4863], ["O", "1a", 0.7291, 0.7407, 0.2074], ["O", "1a", 0.7179, 0.758, 0.7822], ["O", "1a", 0.8205, 0.2385, 0.7722], ["O", "1a", 0.7966, 0.2431, 0.2139], ["O", "1a", 0.9478, 0.5096, 0.4964]], "relaxed_in": "r²SCAN", "starting_structure": "a calculated one from the Open Quantum Materials Database"}, "ground_state": {"method": "r²SCAN", "program": "our DFT code", "energy_above_hull_meV_per_atom": 76, "magnetic_order": "none"}, "run_times": {"this_property": ["Our DFT code, r²SCAN single point with density of states, 2 runs (19 atoms, 75 k-points, 700-point k-mesh for the density of states): 1.8 to 1.9 min each on 16 vCPUs (AMD EPYC).", "Of these, the runs added for the analysis of the shells (methods run: r²SCAN) used 31 vCPU-minutes.", "Of these, the runs added for the analysis of the band edges (methods run: r²SCAN) used 28 vCPU-minutes.", "A calculation may also rest on runs that weren't added for it."]}}